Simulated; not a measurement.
{"material": "amorphous Ge₄₄As₈Se₂₄Te₂₄", "nominal_atomic_percent": {"As": 8.0, "Ge": 44.0, "Se": 24.0, "Te": 24.0}, "how_its_cells_were_made": "A learned potential (a NEP) cooled 6 melts of about 100 atoms (starting temperature 1200 K) at 0.7 K/ps, under 0.3 GPa, and another, PET-MAD, annealed them. VASP, in r²SCAN+rVV10 without spin, then relaxed each glass's atoms and volume at 0 K. The melts were cooled under a load, which was chosen to bring six trial glasses near their measured densities. So fast a quench leaves more disorder than a real glass has, and the composition may really crystallise or unmix.", "cell": "Number 5 of 6. One cell's values scatter about the glass's.", "atoms_in_the_cell": {"As": 8, "Ge": 44, "Se": 24, "Te": 24}, "structure": {"method": "A learned potential's quench, last relaxed in r²SCAN+rVV10 by our DFT code.", "cubic_cell_side_angstrom": 14.232, "positions_angstrom": {"As": [[0.23, 13.62, 6.78], [11.52, 1.32, 8.97], [8.96, 4.95, 0.76], [9.56, 9.24, 6.27], [9.18, 3.46, 10.7], [11.5, 8.74, 7.75], [4.74, 7.02, 4.79], [0.34, 11.24, 7.41]], "Ge": [[0.61, 3.22, 2.93], [11.6, 5.13, 0.75], [13.18, 8.3, 5.92], [4.53, 9.39, 4.05], [10.05, 5.6, 9.9], [12.6, 2.94, 1.64], [7.36, 13.91, 1.51], [4.17, 3.61, 2.37], [2.38, 6.4, 3.48], [6.72, 6.39, 6.18], [12.17, 11.55, 10.6], [1.09, 1.98, 9.63], [7.89, 2.97, 8.64], [8.59, 11.06, 12.4], [13.23, 10.1, 12.38], [3.66, 13.97, 11.37], [6.06, 0.38, 12.08], [7.43, 2.98, 0.59], [6.97, 4.58, 11.43], [7.84, 8.06, 7.6], [13.75, 0.24, 8.96], [6.26, 10.39, 1.01], [7.47, 6.35, 2.28], [3.08, 12.02, 12.93], [12.85, 11.58, 0.29], [10.61, 12.46, 6.8], [10.66, 0.66, 6.78], [11.83, 6.6, 11.37], [11.71, 13.7, 1.59], [12.06, 1.4, 4.77], [12.21, 11.12, 8.12], [11.46, 7.75, 1.01], [2.59, 0.07, 7.22], [5.85, 13.72, 8.06], [12.5, 3.3, 7.93], [3.03, 11.95, 2.35], [3.38, 9.56, 12.44], [3.27, 7.93, 6.63], [4.38, 8.13, 8.87], [9.97, 7.47, 4.58], [1.86, 5.18, 14.17], [5.33, 6.68, 10.71], [8.32, 13.47, 9.52], [1.41, 7.44, 11.05]], "Se": [[8.77, 11.56, 8.01], [13.62, 2.92, 5.83], [8.47, 1.68, 6.67], [10.73, 2.57, 3.17], [0.43, 5.61, 2.07], [5.42, 8.42, 12.5], [4.73, 12.48, 0.44], [3.55, 12.95, 9.07], [12.22, 6.81, 4.29], [3.19, 9.47, 2.04], [14.06, 13.03, 10.8], [8.78, 1.14, 0.09], [13.5, 7.71, 9.98], [12.62, 4.89, 12.81], [6.38, 2.73, 2.77], [13.46, 0.03, 3.4], [2.1, 1.53, 11.73], [3.17, 10.18, 5.86], [2.61, 2.33, 7.87], [8.39, 11.76, 0.57], [2.51, 9.45, 10.08], [5.76, 3.38, 13.21], [8.48, 7.45, 9.83], [6.11, 9.65, 8.06]], "Te": [[8.23, 6.4, 13.01], [12.55, 1.22, 13.93], [2.97, 5.39, 10.92], [0.94, 6.67, 6.55], [14.16, 4.27, 9.64], [6.53, 10.92, 3.68], [8.53, 5.25, 4.6], [10.95, 8.71, 12.76], [8.46, 13.82, 4.08], [5.73, 1.77, 9.7], [3.05, 3.99, 4.67], [10.49, 11.92, 4.25], [9.21, 8.54, 2.27], [6.48, 12.07, 11.02], [4.16, 5.97, 1.24], [4.62, 14.09, 5.66], [5.86, 4.48, 7.69], [10.84, 5.25, 7.48], [10.27, 13.07, 11.62], [2.41, 2.21, 1.09], [13.17, 9.48, 1.92], [1.41, 8.07, 13.61], [1.14, 12.65, 0.37], [13.75, 10.65, 4.94]]}}, "density": {"method": "The volume that VASP's r²SCAN+rVV10 gave after the learned potential's quench.", "known_error": "It was about 4% under the measured density in 32 chalcogenide glasses and films.", "g_per_cm3": 5.04}, "thermal_conductivity": {"method": "Calculated by the harmonic theory of Allen and Feldman, in r²SCAN+rVV10 without spin, by our plane-wave PAW DFT code. That relaxed the cell's atoms again at its volume, to 0.003 eV/Å, and found its force constants by perturbation theory, at 300 eV and Γ. They were interpolated to 4×4×4 wavevectors. The long-ranged forces of the Born charges are left out in this cell, where the filled and empty levels at that k-point, which may be a defect's, lie within 0.5 eV, and the levels there are smeared by 0.05 eV. A mode's diffusivity sums its couplings to the others by the heat flux, and we gave that sum's delta function a Gaussian's standard deviation of 0.38 meV, which is four spacings of the lower half of the modes. The modes have Bose–Einstein statistics, and the structure is frozen at every temperature. Anharmonicity, the long free paths of sound waves, any electrons' heat and a film's interfaces are left out.", "known_error": "It usually reads low, and it failed its check on changes. For about 35 chalcogenide glasses and films at room temperature, it gave a median of about 0.75 of the measured value, and 0.6 to 1.15 for eight in ten. Most bulk selenides read about 0.7, as did Ge₂Sb₂Te₅, the best-measured film, while one laboratory's films and two Te-rich glasses mostly read high. It followed the changes among bulk Ge–Ga–Se glasses, but among like tellurides it did worse than assuming none. Other temperatures are unchecked, and many such glasses soften or crystallise below 600 K.", "at_300_k_w_per_m_k": 0.171, "along_x_y_and_z_at_300_k_w_per_m_k": [0.185, 0.155, 0.172], "by_temperature_w_per_m_k": {"100 K": 0.156, "150 K": 0.164, "200 K": 0.168, "250 K": 0.17, "300 K": 0.171, "400 K": 0.172, "500 K": 0.172, "600 K": 0.172}}, "run_times": ["r²SCAN+rVV10 relaxation, perturbation theory and Allen–Feldman sums in our DFT code (100 atoms): 859 s on 16 vCPUs (AMD EPYC)."]}